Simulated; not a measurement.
{"formula": "CaSeO4", "space_group": "I4_1/amd", "property": "elastic stiffness", "method": {"name": "r²SCAN, from the stresses under strains of about 1% with the atoms relaxed, at 0 K", "program": "dft", "known_error": "In our tests of r²SCAN on semiconductors and insulators without moments, the bulk modulus was typically 6% from the measured one (167 crystals), and the shear modulus 4%, mostly too high (57)."}, "notes": ["The constants are the independent ones, in Voigt's notation, with x along a and y in the plane of a and b.", "The first three moduli are a polycrystal's, as Hill's means of Reuss's and Voigt's bounds, and they give the sound speeds and the Debye temperature. The hydrostatic bulk modulus is a single crystal's, in the limit of zero pressure. The minimum conductivity is Cahill's estimate of what vibrations alone would carry in the same solid fully disordered, at high temperature, and isn't the crystal's.", "An elastically stable crystal can still have unstable vibrations.", "The remaining notes are on the crystal's structure and ground state.", "The gap in r²SCAN is typically 20 to 30% too narrow, by our tests."], "caution": "Some of these results are doubtful; see the notes after them.", "structure": {"origin_choice": 2, "cell": {"a": 7.219, "c": 6.324}, "sites": [["Ca", "4a", 0, 0.75, 0.125], ["Se", "4b", 0, 0.25, 0.375], ["O", "16h", 0, 0.072, 0.2129]], "relaxed_in": "r²SCAN", "starting_structure": "a calculated one from the Open Quantum Materials Database"}, "values": {"bulk_modulus_GPa": 76.4, "shear_modulus_GPa": 32.5, "young_modulus_GPa": 85.4, "poisson_ratio": 0.31, "elastically_stable": true, "elastic_constants_GPa": {"C11": 139, "C12": 19.1, "C13": 49.1, "C33": 196, "C44": 39.2, "C66": 8.1}, "density_g_per_cm3": 3.69, "hydrostatic_bulk_modulus_GPa": 74.0, "bulk_modulus_bounds_GPa": [74.0, 78.8], "shear_modulus_bounds_GPa": [23.9, 41.1], "universal_anisotropy_index": 3.7, "bulk_over_shear_modulus": 2.35, "young_moduli_along_x_y_z_GPa": [126, 126, 166], "linear_compressibilities_along_x_y_z_per_TPa": [5.61, 5.61, 2.29], "longitudinal_sound_speed_km_per_s": 5.7, "transverse_sound_speed_km_per_s": 2.97, "mean_sound_speed_km_per_s": 3.32, "debye_temperature_K": 413, "minimum_lattice_thermal_conductivity_W_per_m_K": 1.1}, "measured": ["Measured on CaSeO4 (tetragonal, I41/a): density 3.93 g/cm³."], "ground_state": {"method": "r²SCAN", "program": "dft", "energy_above_hull_meV_per_atom": 0, "magnetic_order": "none"}, "notes_on_the_results": {"notes": ["The crystal is so anisotropic that its polycrystal's shear modulus, and what follows from that, is only a rough guide."]}, "run_times": {"this_property": ["r²SCAN relaxation in a fixed cell for the elastic constants, 4 runs (12 atoms, 5×5×5 k-mesh): from 5 s (4 steps) to 8 s (6 steps) on 16 vCPUs (AMD EPYC), summing to 24 s.", "r²SCAN relaxation in a fixed cell for the elastic constants (12 atoms, 5×5×5 k-mesh, 1 step): 10 s on 4 vCPUs (Intel Xeon).", "Together these used 7.1 vCPU-minutes."]}}